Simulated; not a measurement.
{"formula": "Na2TmYTe4", "space_group": "P2/m", "property": "relaxed structure and formation energy", "method": {"name": "r²SCAN+rVV10", "program": "our DFT code"}, "notes": ["A learned potential took the relaxation's first steps, and DFT finished it. No distortion of lower symmetry was looked for, except any that an order of spins or orbitals brings, so the crystal may be unstable against one.", "The values with spin–orbit coupling rest on a further run, with no atom moved. All the others leave it out. In our tests on six compounds, our DFT code and VASP differed by 0.01 eV per atom on average in the coupling's effect on the formation energy.", "The hull is built from a list of measured and predicted phases of these elements, in the same method. Most of those were relaxed by a learned potential and then loosely by DFT, which in a few left the potential's cell as it was.", "A label such as Na1 counts that element's sites, in the structure's order.", "The formation energy is relative to bcc Na, hcp Tm (taken without spin, though weak 5d moments would lower that metal by about 25 meV per atom in r²SCAN with 4f frozen), hcp Y (ferromagnetic in r²SCAN+rVV10, unlike the real metal; the moments lower that metal by about 40 meV per Y atom) and trigonal Te.", "Our list of phases has no other structure of this formula, so none was compared.", "Tm is calculated as trivalent, with its 4f electrons held in the core, so their moment and levels are left out. Its PAW file is pslibrary's, regenerated with an added f projector that was set by agreement with VASP.", "Holding 4f in the core leaves false steps in formation energy from one lanthanide to the next. The energy above the hull mostly cancels these steps. A frozen 4f shell overstates the lanthanides' contraction. In our r²SCAN tests against measured cells, insulators' volumes were typically 2% too large with Pr or Nd and 1 to 2% too small with Dy to Tm, against 0.5% too large with Y, La or Lu. Tm's empty 4f level may really lie below the conduction band, and narrow the gap.", "The gap in r²SCAN+rVV10 is typically 20 to 30% too narrow, by our tests.", "With spin–orbit coupling a gap in r²SCAN+rVV10 is usually too narrow, so it needn't be nearer the real one than the gap without.", "Its values with spin–orbit coupling are our DFT code's without it, plus the changes that VASP finds in r²SCAN, since our DFT code can't add it with our PAW files that hold 4f electrons in the core."], "values": {"formation_energy_eV_per_atom": -1.56, "energy_above_hull_meV_per_atom": 1, "band_gap_eV": 1.48, "gap_is_direct": true, "least_direct_gap_eV": 1.48, "density_g_per_cm3": 5.51, "volume_Å3_per_atom": 30.69, "magnetic_order_without_4f_moments": "none", "formation_energy_with_spin_orbit_eV_per_atom": -1.547, "band_gap_with_spin_orbit_eV": 1.18, "least_direct_gap_with_spin_orbit_eV": 1.18, "dimensions_of_bonding": 3, "is_polar": false, "nearest_neighbours_Å": {"Tm–Te": 3.05, "Y–Te": 3.08, "Na–Te": 3.19}, "neighbours": {"Na1": "6 Te at 3.19 Å [NaTe₆ octahedron, angles 85 to 95°]", "Na2": "6 Te at 3.22 Å [NaTe₆ octahedron, angles 86 to 94°]", "Tm": "6 Te at 3.05 Å [TmTe₆ octahedron]", "Y": "6 Te at 3.08 Å [YTe₆ octahedron]", "Te1": "2 Tm at 3.05 Å, 1 Y at 3.08 Å and 3 Na (1 at 3.19 and 2 at 3.22 Å)", "Te2": "1 Tm at 3.05 Å, 2 Y at 3.08 Å and 3 Na (2 at 3.19 and 1 at 3.22 Å)"}, "lowest_mixture_of_other_formulas": [{"formula": "NaTmTe2", "space_group": "R-3m", "share_of_atoms": 0.5, "formation_energy_eV_per_atom": -1.544, "structure_is_by_analogy": true}, {"formula": "NaYTe2", "space_group": "R-3m", "share_of_atoms": 0.5, "formation_energy_eV_per_atom": -1.577, "structure_is_by_analogy": true}], "energy_above_that_mixture_meV_per_atom": 1}, "structure": {"cell": {"a": 7.567, "b": 4.371, "c": 7.84, "beta": 108.76}, "sites": [["Na", "1a", 0, 0, 0], ["Na", "1e", 0.5, 0.5, 0], ["Tm", "1f", 0, 0.5, 0.5], ["Y", "1g", 0.5, 0, 0.5], ["Te", "2m", 0.2412, 0, 0.7329], ["Te", "2n", 0.2519, 0.5, 0.2652]], "relaxed_in": "r²SCAN+rVV10", "before_relaxation": {"source": "a calculated one from the Alexandria database", "space_group": "P2/m", "cell": {"a": 7.629, "b": 4.407, "c": 7.987, "beta": 108.6}, "sites": [["Na", "1a", 0, 0, 0], ["Na", "1e", 0.5, 0.5, 0], ["Tm", "1f", 0, 0.5, 0.5], ["Y", "1g", 0.5, 0, 0.5], ["Te", "2m", 0.2406, 0, 0.7298], ["Te", "2n", 0.2533, 0.5, 0.2686]]}}, "notes_on_the_results": {"notes": ["Through its 6 Te, Na1 shares edges with 6 Na, 4 Tm and 2 Y, and corners with 6 Y. Through its 6 Te, Na2 shares edges with 6 Na, 2 Tm and 4 Y, and corners with 6 Tm. Through its 6 Te, Tm shares edges with 6 Na, 2 Tm and 4 Y, and corners with 6 Na. Through its 6 Te, Y shares edges with 6 Na, 4 Tm and 2 Y, and corners with 6 Na.", "No moments survive from a start with parallel spins.", "The band gap is direct, at Γ. The conduction bands are as low at the zone-boundary point k = (0.5, 0.5, −0.5), to within 0.01 eV. Here k is in the reciprocal axes of the conventional cell.", "In VASP's r²SCAN, the gap with spin–orbit coupling is 1.20 eV, against 1.51 eV without it. Its band edges weren't searched for again with spin–orbit coupling, so its gap with that may be too wide."], "on_the_method": {"known_error": "On compounds with a large volume per atom in our tests, it missed measured formation enthalpies by 0.06 eV per atom and volumes by 1.7% on average. Its competing phases and elements may have used any of our builds. Put on one zero, their energies agreed within 0.13 meV per atom in nine of ten, but about one magnetic run in fifty ended in another state."}}, "run_times": {"relaxation_and_ground_state": ["The learned potential PET-OMat, first guess at the structure, which DFT may not use (8 atoms): 11 s on 4 vCPUs (AMD EPYC).", "Our DFT code, r²SCAN+rVV10 single point, 2 runs (8 atoms): 17 s (36 k-points, spin-polarised) and 34 s (144 k-points) on 4 vCPUs (Intel Xeon).", "Our DFT code, r²SCAN+rVV10 relaxation (8 atoms, 36 k-points, 6 steps): 22 s on 4 vCPUs (Intel Xeon).", "Our DFT code, r²SCAN+rVV10 single point with band energies (8 atoms, 36 k-points, bands at 108 k-points): 11 s on 16 vCPUs (Intel Xeon).", "Our DFT code, r²SCAN+rVV10 single point with band energies (8 atoms, 36 k-points, bands at 20 k-points): 15 s on 4 vCPUs (Intel Xeon)."]}}